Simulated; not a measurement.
{"formula": "V7Ga3", "space_group": "C2/m", "property": "magnetic ground state among collinear orders", "method": {"name": "r²SCAN", "program": "dft", "known_error": "On metals of V to Ni other than oxides and halides in our tests, it told rightly whether a magnet has a net moment or is an antiferromagnet in 82 of 96, made strong magnets' net moments 14% too large on average, and gave moments to 13 of 22 that have no magnetic order. Its competing phases and elements may have used any of our builds. Put on one zero, their energies agreed within 0.13 meV per atom in nine of ten, but about one magnetic run in fifty ended in another state."}, "notes": ["The moments are spins alone, and a site's is that within a sphere whose radius is about 0.4 of its atom's shortest bond.", "A label such as V1 counts that element's sites, in the structure's order.", "Plain r²SCAN's moments in the antiferromagnetic metals that we tested were about right where the measured ones are large, but 1 to 2 μB too high where those are about 2 μB or less. Plain r²SCAN also gives moments, small or large, to many metals that have no magnetic order.", "r²SCAN's large moments on V made several metals' volumes over 5% too large in our tests."], "caution": "Some of these results are doubtful; see the notes after them.", "structure": {"cell": {"a": 13.172, "b": 4.225, "c": 5.285, "beta": 107.92}, "sites": [["V", "2a", 0, 0, 0], ["V", "4i", 0.1991, 0, 0.781], ["V", "4i", 0.3978, 0, 0.1086], ["V", "4i", 0.4005, 0, 0.6134], ["Ga", "2c", 0, 0, 0.5], ["Ga", "4i", 0.1999, 0, 0.2686]], "relaxed_in": "r²SCAN", "starting_structure": "a calculated one from the Alexandria database"}, "values": {"magnetic_order": "antiferromagnetic", "kind_of_order_is_decided_in_this_method": true, "net_moment_μB_per_formula_unit": 0.0, "site_moments_μB": {"V1": [1.59, -1.59], "V2": [1.64, -1.64], "V3": [0.08, -0.08], "V4": [1.69, -1.69]}, "list_of_orders": [{"order": "the ground state's order (spins opposed in all of the V1–V4 pairs at 2.95 Å)", "energy_meV_per_magnetic_atom": -106}, {"order": "spins opposed in all of the V3–V4 pairs at 2.61 Å, all of the V2–V3 pairs at 2.63 Å, none of the V3–V4 pairs at 2.63 Å and half of the V1–V4 pairs at 2.95 Å (0.2 to 1.3 μB on only 6/7 of the V)", "energy_meV_per_magnetic_atom": -18.6}, {"order": "spins opposed in all of the V3–V4 pairs at 2.61 Å, all of the V2–V3 pairs at 2.63 Å, all of the V3–V4 pairs at 2.63 Å and all of the V1–V4 pairs at 2.95 Å (0.3 to 0.9 μB on V)", "energy_meV_per_magnetic_atom": 0}]}, "ground_state": {"method": "r²SCAN", "program": "dft", "energy_above_hull_meV_per_atom": 21}, "notes_on_the_results": {"notes": ["By their coarse meshes of k-points, the list's energies can be several meV off.", "Spins are opposed in all of the V1–V4 pairs at 2.95 Å and in all of the V2–V4 pairs at 2.97 Å.", "This is the lowest state found from 53 collinear starts. The list's distances and energies, per magnetic atom, are from rougher runs with fewer k-points, on one structure close to the final one. With the two compared states relaxed and with the full k-points, this state lies 80 meV per magnetic atom below the state that parallel spins led to. Some spins of a parallel start turned over by themselves, so there is no relaxed parallel state to compare with. The list leaves out further states, from +1.9 up. The atoms that count as magnetic here are 5/7 of the V."]}}